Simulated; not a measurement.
{"formula": "CdIn2S4", "space_group": "Fd-3m", "property": "the electronic and static permittivities, Born charges and optical vibrations at Γ", "method": {"name": "the dielectric response, starting from the crystal as relaxed in PBEsol", "program": "our DFT code", "run_in": "PBEsol", "as_run": ["Our DFT code calculated the response to a field and the vibrations at Γ by perturbation theory in PBEsol, for the relaxed crystal. The k-mesh may be coarse for the vibrations. It wasn't refined further, since a small error in their forces would change the static permittivity by under 4%."], "by_quantity": ["birefringence: PBEsol, of the electrons alone, at long wavelengths; in size", "refractive index: PBEsol, of the electrons alone, at long wavelengths"], "in_general": "Perturbation theory gives the electronic permittivity and, except in most magnets, the Born charges. Where it can't take the ground state's functional, another stands in. Harmonic vibrations give the ions' part. Against measurements, r²SCAN's electronic permittivity was typically 5% off (HSE06's 2%), at worst 31% high or 66% low, and the top frequency 3%. Across 120 crystals, r²SCAN's static permittivity was typically 4% off below 20, and 21% above. Our DFT code gives the electrons' response and force constants. A repeat uses VASP. Our own scripts take slopes where runs give only forces or Berry phases, impose symmetry and sum rules, find the modes, and apply Gonze and Lee's formulas.", "caveats": ["In our tests r²SCAN's ε∞ was 7% above measurement in GaAs, but 29% in Cu₂O, whose band edge has d states.", "It is calculated as a normal spinel, with all the Cd on the tetrahedral sites. Real samples can be partly inverted."]}, "caution": "Some of these results are doubtful; see the notes after them.", "values": {"electronic_permittivity": 7.37, "static_permittivity": 13.4, "refractive_index": 2.715, "birefringence": 0, "lowest_optical_vibration_at_Γ_in_cm⁻¹": 49, "highest_vibration_at_Γ_without_the_longitudinal_shift_in_cm⁻¹": 350, "highest_vibration_at_Γ_with_the_longitudinal_shift_in_cm⁻¹": 350}, "structure": {"origin_choice": 2, "cell": {"a": 10.85}, "sites": [["Cd", "8a", 0.125, 0.125, 0.125], ["In", "16d", 0.5, 0.5, 0.5], ["S", "32e", 0.2593, 0.2593, 0.2593]], "relaxed_in": "PBEsol", "starting_structure": "a measured one from the Crystallography Open Database"}, "notes_on_the_results": {"notes": ["Our DFT code calculated the response to a field and the vibrations at Γ by perturbation theory in PBEsol, for the relaxed crystal. The k-mesh may be coarse for the vibrations. It wasn't refined further, since a small error in their forces would change the static permittivity by under 4%.", "Electronic permittivity ε∞, with the ions held: 7.37. Well below the gap and above the vibrations, the mean gives a refractive index of 2.715. In PBEsol, whose gaps are usually too narrow, the least direct gap is only 1.30 eV, so the index and the figures that follow from it may be too large. In our tests r²SCAN's ε∞ was 7% above measurement in GaAs, but 29% in Cu₂O, whose band edge has d states.", "Born charges in e, as means over directions: Cd +2.49, In +3.41 (principal values +2.97, +2.97 and +4.29), S −2.33 (principal values −2.80, −2.09 and −2.09).", "Static permittivity, with the ions free and the cell held: 13.4. Of the 6.08 that the ions add to the mean, 4.96 comes from the vibration at 213 cm⁻¹ (kinetic energy 69% S and 31% In) and 0.70 from that at 295 cm⁻¹ (87% S and 10% In). The lowest vibration that adds 0.1 or more is at 67 cm⁻¹ (44% Cd, 42% In and 14% S), and adds 0.13. The polar vibrations' mean frequency, weighted by what each adds and taken over inverse squares, is 197 cm⁻¹.", "Optical vibrations at Γ, without the longitudinal shift, in cm⁻¹: 49 (×3), 67* (×3), 77 (×2), 91 (×3), 168* (×3), 175 (×3), 184, 187 (×2), 213* (×3), 224 (×3), 236 (×3), 269 (×2), 295* (×3), 295 (×3), 348, 350. Those marked * are infrared-active. The lowest one's kinetic energy is 85% In and 15% S, and the highest one's 100% S. With the field that a long polar wave brings, the polar vibrations reach 323 cm⁻¹ at most, so the highest frequency is still the 350 of one that isn't polar."], "on_the_method": {"caveats": ["In PBEsol, whose gaps are usually too narrow, the least direct gap is only 1.30 eV, so the index and the figures that follow from it may be too large."]}}, "run_times": {"this_calculation": ["Our DFT code, PBEsol DFPT Γ-point phonons, permittivity and Born charges with their ground state (14 atoms, 4×4×4 k-mesh, 8×8×8 k-mesh for the field's response in a reduced basis): 58 s on 16 vCPUs (AMD EPYC)."]}}